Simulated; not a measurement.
{"formula": "C2H6Cd3I6N2O2", "space_group": "Pnnm", "property": "Bader charges", "method": {"name": "r²SCAN+rVV10, with Bader's analysis of the density", "program": "our DFT code", "known_error": "In our tests on over 100 crystals, our DFT code's and VASP's mean charges of an element differed by 0.01 e in the median, and by about 0.3 e at most, in perchlorates, where our DFT code's match a calculation with all the electrons."}, "notes": ["Sites are numbered by element in the order of the structure's list, and are given only where an element's atoms differ by 0.05 e or more.", "A Bader charge is not an oxidation state: in a salt it's usually smaller, and in an alloy it also counts how the atoms share the space.", "Our own script averages the atoms' charges, and gives any maximum of the density on a bond between two like atoms of a non-metal or metalloid to those atoms.", "The values leave out spin–orbit coupling.", "The remaining notes are on the crystal's structure and ground state.", "The gap in r²SCAN+rVV10 is typically 20 to 30% too narrow, by our tests.", "With spin–orbit coupling a gap in r²SCAN+rVV10 is usually too narrow, so it needn't be nearer the real one than the gap without."], "caution": "The crystal's structure or ground state is in some doubt; see the notes after the results.", "values": {"mean_charges_e": {"Cd": 0.96, "C": 1.53, "O": -1.26, "N": -1.34, "H": 0.36, "I": -0.48}, "charges_of_unlike_sites_e": {"Cd1": 0.91, "Cd2": 0.99, "H1": 0.1, "H2": 0.51, "H3": 0.46}, "mean_basin_volumes_Å3": {"Cd": 18.0, "C": 7.2, "O": 16.8, "N": 19.2, "H": 4.4, "I": 45.9}}, "structure": {"cell": {"a": 13.898, "b": 15.538, "c": 4.215}, "sites": [["Cd", "2a", 0, 0, 0], ["Cd", "4g", 0.2627, 0.3903, 0], ["C", "4g", 0.0355, 0.3703, 0], ["O", "4g", 0.1005, 0.4259, 0], ["N", "4g", 0.0568, 0.6105, 0], ["H", "4g", 0.053, 0.3014, 0], ["H", "4g", 0.0783, 0.5476, 0], ["H", "4g", 0.1071, 0.6578, 0], ["I", "4g", 0.2146, 0.0281, 0], ["I", "4g", 0.2669, 0.7631, 0], ["I", "4g", 0.4768, 0.3652, 0]], "relaxed_in": "r²SCAN+rVV10", "starting_structure": "a calculated one from the Materials Cloud three-dimensional crystals database, as copied in the data set Massive Atomic Diversity"}, "ground_state": {"method": "r²SCAN+rVV10", "program": "our DFT code", "energy_above_hull_meV_per_atom": 62, "magnetic_order": "none"}, "notes_on_the_results": {"notes": ["The basins leave out 3% of the cell, where the density is under 0.001 electrons per bohr³.", "The remaining notes are on the crystal's structure and ground state.", "The ground state's band edges weren't searched for again with spin–orbit coupling, so its gap with that may be too wide."]}, "run_times": {"this_property": ["Our DFT code, r²SCAN+rVV10 single point with Bader charges (42 atoms, 60 k-points): 51 s on 16 vCPUs (Intel Xeon)."]}}